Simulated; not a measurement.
{"formula": "Na4Sc3PaTe8", "space_group": "R-3m", "property": "relaxed structure and formation energy", "method": {"name": "r²SCAN+rVV10", "program": "dft", "known_error": "On compounds of Pa to Cm in our tests, with or without rVV10, it missed over 50 measured formation enthalpies by 0.07 to 0.08 eV per atom and 147 volumes by 2.2% on average. Its competing phases and elements may have used any of our builds. Put on one zero, their energies agreed within 0.13 meV per atom in nine of ten, but about one magnetic run in fifty ended in another state."}, "notes": ["A learned potential took the relaxation's first steps, and DFT finished it. No distortion of lower symmetry was looked for, except any that an order of spins or orbitals brings, so the crystal may be unstable against one.", "The values with spin–orbit coupling rest on a further run, with no atom moved and the spins started along c. All the others leave it out. With Pa to Cm we haven't tested the coupling's effect on the formation energy against measurement, and it can differ much between functionals and between programs.", "The hull is built from a list of measured and predicted phases of these elements, in the same method. Most of those were relaxed by a learned potential and then loosely by DFT, which in a few left the potential's cell as it was.", "In our tests the cohesive energies of 22 transition metals missed by 0.4 eV per atom on average, and a compound carries its elements' errors in proportion.", "In our tests the cohesive energies of Th to Cm missed by up to 1 eV per atom.", "The states at the Fermi level are averaged over about 0.1 eV.", "A label such as Na1 counts that element's sites, in the structure's order.", "The formation energy is relative to bcc Na, hcp Sc (ferromagnetic in r²SCAN+rVV10, unlike the real metal; the moments lower that metal by about 40 meV per Sc atom), tetragonal Pa and trigonal Te.", "Our list of phases has no other structure of this formula, so none was compared.", "Few compounds of Pa have been made, so a missing competing phase is likelier than usual.", "A partly filled 5f shell has several states in r²SCAN, and a calculation can end in one that is up to 0.1 eV per atom above the lowest, with another gap and another ranking of the magnetic orders. In our tests, r²SCAN's volumes for metals with moments on uranium, plutonium or americium ran from 6% too small to 15% too large.", "Protactinium has no stable isotope, so this crystal is radioactive.", "r²SCAN+rVV10 can give a metal moments that are too large, or that the real one lacks, and can choose the wrong order."], "caution": "Some of these results are doubtful; see the notes after them.", "values": {"formation_energy_eV_per_atom": -1.307, "energy_above_hull_meV_per_atom": 20, "cohesive_energy_eV_per_atom": 4.06, "band_gap_eV": 0.0, "states_at_fermi_level_per_eV_per_atom": 0.36, "unenhanced_sommerfeld_coefficient_mJ_per_K2_per_mol_of_atoms": 0.86, "density_g_per_cm3": 5.23, "volume_Å3_per_atom": 29.35, "magnetic_order": "ferrimagnetic", "kind_of_order_is_decided_in_this_method": false, "net_moment_μB_per_formula_unit": 0.3, "formation_energy_with_spin_orbit_eV_per_atom": -1.301, "band_gap_with_spin_orbit_eV": 0.0, "states_at_fermi_level_with_spin_orbit_per_eV_per_atom": 0.52, "dimensions_of_bonding": 3, "is_polar": false, "nearest_neighbours_Å": {"Sc–Te": 2.96, "Pa–Te": 3.08, "Na–Te": 3.1}, "neighbours": {"Na1": "6 Te at 3.10 Å [NaTe₆ octahedron, angles 83 to 97°]", "Na2": "6 Te (4 at 3.21 and 2 at 3.22 Å) [NaTe₆ octahedron, angles 83 to 97°]", "Sc": "6 Te (2 at 2.96 and 4 at 2.97 Å) [ScTe₆ octahedron]", "Pa": "6 Te at 3.08 Å [PaTe₆ octahedron]", "Te1": "3 Sc at 2.96 Å and 3 Na at 3.22 Å", "Te2": "2 Sc at 2.97 Å, 1 Pa at 3.08 Å and 3 Na (1 at 3.10 and 2 at 3.21 Å)"}, "lowest_mixture_of_other_formulas": [{"formula": "NaScTe2", "space_group": "R-3m", "share_of_atoms": 0.75, "formation_energy_eV_per_atom": -1.409, "structure_is_by_analogy": true}, {"formula": "Na2PaTe3", "space_group": "C2/m", "share_of_atoms": 0.188, "formation_energy_eV_per_atom": -1.164, "structure_is_from": "Alexandria"}, {"formula": "Pa7Te12", "space_group": "P-6", "share_of_atoms": 0.046, "formation_energy_eV_per_atom": -1.039, "structure_is_by_analogy": true}, {"formula": "Pa7Te", "space_group": "Fm-3m", "share_of_atoms": 0.016, "formation_energy_eV_per_atom": -0.245, "structure_is_from": "Alexandria"}], "energy_above_that_mixture_meV_per_atom": 20}, "structure": {"cell": {"a": 8.532, "c": 22.346}, "sites": [["Na", "3a", 0, 0, 0], ["Na", "9e", 0.5, 0, 0], ["Sc", "9d", 0.5, 0, 0.5], ["Pa", "3b", 0, 0, 0.5], ["Te", "6c", 0, 0, 0.2405], ["Te", "18h", 0.1605, 0.8395, 0.0896]], "relaxed_in": "r²SCAN+rVV10", "before_relaxation": {"source": "a calculated one from the Alexandria database", "space_group": "R-3m", "cell": {"a": 8.538, "c": 22.836}, "sites": [["Na", "3a", 0, 0, 0], ["Na", "9e", 0.5, 0, 0], ["Sc", "9d", 0.5, 0, 0.5], ["Pa", "3b", 0, 0, 0.5], ["Te", "6c", 0, 0, 0.2396], ["Te", "18h", 0.1615, 0.8385, 0.0908]]}}, "notes_on_the_results": {"notes": ["Through its 6 Te, Na1 shares edges with 6 Na and 6 Sc, and corners with 6 Pa. Through its 6 Te, Na2 shares edges with 6 Na, 4 Sc and 2 Pa, and corners with 6 Sc. Through its 6 Te, Sc shares edges with 6 Na, 4 Sc and 2 Pa, and corners with 6 Na. Through its 6 Te, Pa shares edges with 6 Na and 6 Sc, and corners with 6 Na.", "The moments on protactinium are the spins alone, without the orbital moment, which opposes the spin and is usually as large or larger. The real moments on protactinium, and their order, may be quite different, and in many such metals they vanish.", "The magnetic order is undecided, since the lowest states are too close to rank with confidence.", "In its magnetic order, a distortion strains the crystal by up to 0.3% and shifts atoms by up to 0.02 Å, which is averaged out in the structure that is given.", "Its Fermi level lies about 0.5 eV above a gap of about 0.9 eV, with 4 electrons between them for every 32 atoms. DFT can miss strong correlation in the 5f bands of protactinium, so the real states at the Fermi level may be quite different.", "Spin–orbit coupling's change in the states at the Fermi level is so large that it may come from a sharp peak in the density of states, and is then unreliable."]}, "run_times": {"relaxation_and_ground_state": ["The learned potential PET-MAD, first guess at the structure, which DFT may not use (16 atoms): 15 s on 4 vCPUs (AMD EPYC).", "r²SCAN+rVV10 single point, 2 runs (16 atoms): 21 s (100 k-points, light settings) and 34 s (25 k-points, spin-polarised) on 4 vCPUs (Intel Xeon).", "r²SCAN+rVV10 single point, 10 runs (spin-polarised): from 9 s (16 atoms, 128 k-points, light settings) to 3.9 min (32 atoms, 64 k-points, light settings) on 16 vCPUs, summing to 12 min.", "r²SCAN+rVV10 relaxation, 6 runs (spin-polarised): from 16 s (16 atoms, 108 k-points, 5 steps) to 5.2 min (32 atoms, 224 k-points, 2 steps) on 16 vCPUs, summing to 15 min.", "r²SCAN+rVV10 single point (32 atoms, 50 k-points, spin-polarised, light settings): 41 s on 16 vCPUs (Intel Xeon).", "r²SCAN+rVV10 single point with band energies, 2 runs (32 atoms, 224 k-points, spin-polarised): 9.7 min (bands at 96 k-points) and 12 min (bands at 25 k-points) on 16 vCPUs (Intel Xeon).", "r²SCAN+rVV10 single point with density of states (32 atoms, 24 k-points, 192-point k-mesh for the density of states, spin-polarised): 60 s on 16 vCPUs (AMD EPYC).", "r²SCAN+rVV10+SOC single point with density of states (32 atoms, 24 k-points, 192-point k-mesh for the density of states): 3.3 min on 16 vCPUs (AMD EPYC).", "Together these used 14 vCPU-hours."]}}